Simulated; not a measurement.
{"formula": "Bi2TeS2", "space_group": "R3m", "property": "piezoelectric response", "method": {"name": "r²SCAN+rVV10, from the Berry phases and stresses of strained cells, the Born charges and the vibrations at Γ, at 0 K, with the response to a field in r²SCAN", "program": "dft", "known_error": "In our tests of r²SCAN on three crystals like wurtzite, d₃₃ was 2 to 20% from the measured one, and a soft crystal's coefficients, or those whose electrons' and atoms' parts largely cancel, can be much further off."}, "notes": ["The coefficients are the independent ones of one domain, in Voigt's notation, with x along a and y in the plane of a and b. e is for a held strain, and d for a free crystal.", "The remaining notes are on the crystal's structure and ground state.", "The ground state's two gaps alone don't show whether spin–orbit coupling has inverted the bands.", "Without spin–orbit coupling, the gap in r²SCAN+rVV10 of a compound of Pb, Bi or Po can be far wider than the real one, as it is in PbTe and Bi₂Te₃.", "With spin–orbit coupling a gap in r²SCAN+rVV10 is usually too narrow, unless the bands are inverted, so it needn't be nearer the real one than the gap without."], "caution": "Some of these results are doubtful; see the notes after them.", "values": {"largest_longitudinal_e_C_per_m2": 0.76, "largest_longitudinal_d_pC_per_N": 23.3, "largest_shear_d_pC_per_N": 42.8, "size_of_hydrostatic_d_pC_per_N": 16.2, "largest_longitudinal_g_mV_m_per_N": 127, "largest_thickness_coupling_k2_percent": 7.3, "largest_shear_thickness_coupling_k2_percent": 3.0, "largest_clamped_film_e31f_C_per_m2": 0.82, "largest_harvesting_figure_GPa": 0.9, "e_C_per_m2": {"e15": -0.43, "e22": 0.39, "e31": -0.27, "e33": -0.6}, "d_pC_per_N": {"d15": -36.7, "d22": 11.0, "d31": 0.6, "d33": -17.4}, "elastic_constants_GPa": {"C11": 88.8, "C12": 24.7, "C13": 19.4, "C33": 35.9, "C44": 16.7, "C14": -8.5}}, "structure": {"cell": {"a": 4.135, "c": 29.173}, "sites": [["Bi", "3a", 0, 0, 0], ["Bi", "3a", 0, 0, 0.2097], ["Te", "3a", 0, 0, 0.3957], ["S", "3a", 0, 0, 0.6035], ["S", "3a", 0, 0, 0.829]], "relaxed_in": "r²SCAN+rVV10", "starting_structure": "a calculated one, made by putting other elements into a structure from the Materials Project or the Crystallography Open Database and relaxing it with the learned potential PET-OMat"}, "ground_state": {"method": "r²SCAN+rVV10", "program": "dft", "energy_above_hull_meV_per_atom": 21, "magnetic_order": "none"}, "notes_on_the_results": {"notes": ["The longitudinal e is largest in size along (x, y, z) = (0.00, −0.80, 0.59), at −0.76 C/m². Of that, −0.09 comes from the electrons with the atoms held, and −0.67 from the atoms' shifts, to which the vibration at 135 cm⁻¹ (50% S, 38% Te and 12% Bi, by kinetic energy) gives −0.78.", "A plate's most nearly longitudinal thickness vibration has a coupling k² of up to 7.3%, with the plate's normal along c. Along it, the static permittivity with the cell held is 14.3, and the stiffness against stretching is 36 GPa. A shear thickness vibration's k² is up to 3.0%, with the normal along a. Its motion is along (x, y, z) = (0.00, 0.40, 0.92), with an e of 0.55 C/m² in size and a stiffness at zero field of 12.9 GPa. The static permittivity along that normal is 86.3.", "In a film that its substrate holds in the plane, the transverse coefficient e₃₁,f, which is the charge on its faces for a stretch in the plane, is up to 0.82 C/m² in size, with the film's normal along (x, y, z) = (0.00, −1.00, 0.06). With that normal, e₃₁,f is +0.82 C/m² for a stretch along (x, y, z) = (1.00, 0.00, 0.00), against +0.16 for one across that. Of the +0.82, +0.28 comes from the electrons with the atoms held, and +0.54 from the atoms' shifts, to which the vibration at 91 cm⁻¹ (39% S, 34% Bi and 27% Te, by kinetic energy) gives +0.36. The harvesting figure e₃₁,f²/ε is up to 0.9 GPa, with the normal along (x, y, z) = (0.00, −0.99, 0.12), where the film's relative permittivity is 86.9.", "In size, the largest longitudinal d is 23.3 pC/N, along (x, y, z) = (0.00, −0.80, 0.60). The largest voltage coefficient g of a plate with electrodes on its faces, which is d over the free crystal's permittivity, both along its normal, is 127 mV m/N, along c. The largest shear coefficient of any cut is 42.8 pC/N in size, with the field along a, and the shear in a plane that contains the field. The hydrostatic coefficient, which is the polarisation that an equal pressure on all sides gives, is 16.2 pC/N in size. For a field along the polar axis, in whichever sense gives the larger result, the least of the three principal strain coefficients is −0.6 pC/N. That is no further from zero than its error of 0.8 pC/N, so its sign isn't settled.", "Spin–orbit coupling more than halves the gap in r²SCAN+rVV10, so these values, which leave it out, may be far off."]}, "run_times": {"this_property": ["r²SCAN+rVV10 finite-difference Γ-point phonons with their ground state (5 atoms, 200 k-points): 25 s on 16 vCPUs (AMD EPYC).", "r²SCAN DFPT permittivity and Born charges with their ground state (5 atoms, 200 k-points, 675-point k-mesh for the density and further k-points of its own for the field's response): 26 s on 16 vCPUs (AMD EPYC).", "r²SCAN+rVV10 single point with Berry-phase polarisation (5 atoms, 11×11×11 k-mesh): 73 s on 4 vCPUs (AMD EPYC).", "r²SCAN+rVV10 single point with Berry-phase polarisation, 4 runs (5 atoms, 11×11×11 k-mesh): 37 to 48 s each on 16 vCPUs (AMD EPYC), summing to 2.9 min.", "Together these used 65 vCPU-minutes."]}}